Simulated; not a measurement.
{"formula": "Nd3NiAlS7", "space_group": "P6_3", "property": "refractive index and optical absorption", "method": {"name": "r²SCAN by independent particles, moved to HSE06's gap, without excitons, local fields, phonons or spin–orbit coupling", "program": "our DFT code", "known_error": "We have no test on magnets or with 4f electrons held in the core, and in our tests on 54 other crystals with direct gaps over 1.2 eV, it missed the refractive index measured below the gap by 3% on average."}, "notes": ["In a magnet one shift for all transitions is crude, and those within an ion's own shell, which colour many such crystals, are missing. The 4f electrons of Nd are held in the core, so every transition from or to them is missing, and the real crystal can absorb light below these onsets.", "HSE06 can open a false gap in a magnetic chalcogenide, pnictide or intermetallic compound of V, Cr, Fe, Co or Ni that is really a metal, or make a real gap far too wide: in one of our tests three times the measured one.", "The onsets share the error of HSE06's gap. In our tests on 44 magnetic insulators of 3d metals, HSE06 missed the measured gap, mostly an edge of absorption, by 0.7 eV on average, and was usually too wide.", "The remaining notes are on the crystal's structure and ground state.", "Nd is calculated as trivalent, with its 4f electrons held in the core, so their moment and levels are left out. Its PAW file is pslibrary's, regenerated with an added f projector that was set by agreement with VASP.", "r²SCAN can choose the wrong magnetic order, or give one to a crystal that really has none."], "caution": "The crystal's structure or ground state is in some doubt; see the notes after the results.", "structure": {"cell": {"a": 9.877, "c": 6.203}, "sites": [["Nd", "6c", 0.1538, 0.3759, 0], ["Ni", "2a", 0, 0, 0.3219], ["Al", "2b", "1/3", "2/3", 0.4237], ["S", "2b", "1/3", "2/3", 0.7821], ["S", "6c", 0.0952, 0.2264, 0.5834], ["S", "6c", 0.0943, 0.5709, 0.2787]], "relaxed_in": "r²SCAN", "starting_structure": "a calculated one from the Materials Project"}, "values": {"refractive_index_at_long_wavelengths": 2.45, "electronic_permittivity": 5.99, "refractive_index_at_589_nm": 2.57, "refractive_index_at_589_nm_by_polarisation": {"across c": 2.56, "along c": 2.6}, "birefringence_at_long_wavelengths": 0.018, "birefringence_at_589_nm": 0.042, "abbe_number": 14, "onset_of_direct_absorption_at_1_per_μm_eV": 3.02, "onset_above_band_gap_eV": 0.1, "onset_of_direct_absorption_at_10_per_μm_eV": 3.12, "direct_absorption_at_589_nm_per_μm": 0, "efficiency_of_an_ideal_solar_cell_0.5_μm_thick_by_direct_absorption_percent": 4.0}, "ground_state": {"method": "r²SCAN", "program": "our DFT code", "energy_above_hull_meV_per_atom": 0, "magnetic_order_without_4f_moments": "antiferromagnetic"}, "notes_on_the_results": {"notes": ["Every transition is moved up by 1.29 eV, which makes the least direct gap 3.02 eV, as in HSE06. The band gap in HSE06 is 2.92 eV, and without phonons nothing is absorbed between the two.", "The transition across r²SCAN's least direct gap, at L, is weak: its Kane energy 2|p|²/m is 0.05 eV, as a mean over polarisations (0.07 across c and 0.00 along c). The first transition at that point whose mean Kane energy is 1 eV or more lies 2.45 eV higher. But absorption is strong just above that gap, so the transition across the least direct gap doesn't describe the edge.", "Up to 10 eV, the mean ε₂, smoothed, has peaks of 1.6 at 3.2 eV, 3.0 at 4.3 eV and 9.9 at 7.1 eV.", "Sunlight (AM1.5G) offers 2.3 mA/cm² above the band gap of 2.92 eV, of which a film 500 nm thick on a mirror, with no reflection at its front, absorbs 1.7 by direct transitions. With only the radiative loss of a perfect absorber with that gap, a film's efficiency would be 4.0%.", "The remaining notes are on the crystal's structure and ground state.", "Without a U, the gap in r²SCAN of a compound with moments on an open d shell can be several times too narrow."]}, "run_times": {"this_property": ["Our DFT code, HSE06 single point with band energies (24 atoms, 36 k-points, bands at 3 k-points, spin-polarised): 20 min on 16 vCPUs (AMD EPYC).", "Our DFT code, r²SCAN single point with independent-particle optics, 2 runs (24 atoms, 96 k-points, spin-polarised): 82 s (1 k-point for the optics, 80 empty bands) and 31 min (139 empty bands) on 16 vCPUs (AMD EPYC).", "Together these used 14 vCPU-hours."]}}